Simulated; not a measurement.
{"formula": "CsAg3SeS", "space_group": "P3m1", "property": "band gap under pressure", "method": {"name": "r²SCAN+rVV10, from cells of slightly less and more volume with the shape and atoms relaxed, at 0 K", "program": "dft", "known_error": "In our tests of r²SCAN on nine mostly stiff crystals without moments, the gap's dE/d ln V was on average 1.0 eV from the measured one and its dE/dP 7 meV per GPa, though a soft crystal's error per GPa can be many times that."}, "notes": ["The remaining notes are on the crystal's structure and ground state.", "r²SCAN+rVV10 puts Cu's and Ag's filled d levels too high, so such a compound's gap is typically 0.6 to 1.1 eV too narrow, and can close."], "caution": "Some of these results are doubtful; see the notes after them.", "values": {"gap_slope_with_pressure_meV_per_GPa": -129, "gap_slope_with_log_volume_eV": 1.32, "least_direct_gap_slope_with_log_volume_eV": -0.52, "hydrostatic_bulk_modulus_GPa": 10.3}, "structure": {"cell": {"a": 5.92, "c": 5.961}, "sites": [["Cs", "1a", 0, 0, 0], ["Ag", "3d", 0.5006, 0.4994, 0.4809], ["Se", "1b", "1/3", "2/3", 0.7836], ["S", "1c", "2/3", "1/3", 0.1998]], "relaxed_in": "r²SCAN+rVV10", "starting_structure": "a calculated one from the Open Quantum Materials Database"}, "ground_state": {"method": "r²SCAN+rVV10", "program": "dft", "energy_above_hull_meV_per_atom": 40, "band_gap_eV": 2.12, "magnetic_order": "none"}, "notes_on_the_results": {"notes": ["With 2% less and more volume (steps of 0.02 in ln V), and the shape and atoms relaxed, the pressure changes by +0.21 and −0.20 GPa, which is a bulk modulus of 10.3 GPa. Each 1% of volume changes a by −0.09% and c by 1.19%.", "The r²SCAN+rVV10 gap changes by −28 meV when squeezed and by +25 meV when stretched, so dE/d ln V is 1.32 eV and dE/dP is −128.9 meV per GPa.", "The least direct gap changes by +10 meV when squeezed and by −10 meV when stretched, so its dE/d ln V is −0.52 eV and its dE/dP is 50.4 meV per GPa.", "A slope of under 1 eV in the volume is within the method's error, so even its sign is unsure."]}, "run_times": {"this_property": ["r²SCAN+rVV10 relaxation in a fixed cell, 5 runs (6 atoms, 336 k-points): from 4 s (1 step) to 20 s (4 steps) on 16 vCPUs, summing to 60 s.", "r²SCAN+rVV10 single point with band energies, 3 runs (6 atoms, 4×4×4 k-mesh, bands at 54 k-points): 15 to 21 s each on 4 vCPUs (Intel Xeon), summing to 56 s.", "Together these used 20 vCPU-minutes."]}}